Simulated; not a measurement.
{"material": "amorphous SiO₂/largely crystalline HfO₂ with an oxide layer of 75% Na and 25% Ga", "family": "dipole layers between amorphous silica and largely crystalline hafnia", "design": {"dopant": "Ga", "codopant": "Na", "share": 75}, "added_cations_1e14_per_cm2": {"Ga": 1.81, "Na": 5.44}, "method": "Learned potentials made this structure. NEP89 quenched the two films, and PET-MAD relaxed them, and then, with every mass set to 25 u, melted the middle of the stack at 5000 K, held it at 3200 K for 4.5 ps, cooled it to 1400 K in 9 ps and then to 100 K, and relaxed it. r²SCAN at 500 eV (PAW, Γ point, dipole correction) then relaxed it for up to 12 steps, towards 0.12 eV/Å. Atoms tagged 0 stayed where the potentials put them, and those tagged 2 moved as one body. The undoped stacks' and crystalline oxides' values were calculated beforehand in the DFT code, with the same PAW files. A threshold shift is the vacuum step of a blank, which is the same stack with a layer of HfO₂, less this stack's.", "check_against_measurements": "This method missed its check: for six elements, differences between mean shifts were 0.32 V off, where 0.25 was allowed and predicting no change gives 0.44. That supports a large change's direction, and not its size. The other quantities are unchecked. No measured shift was compared for Ga. No measured shift was compared for Na.", "limits": "There is no silicon channel, gate metal or fixed charge, and the layer was put at the interface by hand. The potentials have no explicit long-range electrostatics. PET-MAD's energies favour large dipoles more than r²SCAN's do, so it probably exaggerates differences between layers. The slab's free faces can set its gap. The melt's height is fixed by an assumed volume for each oxide, which the added thickness mostly repeats.", "note": "This is one small glass. Its step scatters from glass to glass by 0.6 to 1.2 V, depending on the layer, so only the mean of many is a prediction. A state's shares are as the DFT code divides it among the atoms, and another division would give other shares.", "zero_of_the_shifts": "The blank only adds HfO₂ to HfO₂, which should shift nothing, yet its vacuum step lies 0.26 ± 0.05 V from that of the stack with no layer, for an unknown cause. So the zero of these shifts is unsure by about that much, and those from the blank were mostly more negative than the measured ones.", "threshold_shift_of_all_cells_V": {"mean": -1.174, "standard_error": 0.081, "cells": 125, "mean_from_the_stack_with_no_layer": -0.91}, "r2SCAN": {"vacuum_step_hafnia_less_silica_eV": -2.864, "slab_gap_eV": 1.501, "highest_filled_state_shares": {"Si": 0.05, "O": 0.94, "Hf": 0.0, "Na": 0.01, "Ga": 0.0}, "lowest_empty_state_shares": {"Si": 0.0, "O": 0.4, "Hf": 0.6, "Na": 0.0, "Ga": 0.0}, "threshold_shift_V": 1.032, "largest_force_left_eV_per_angstrom": 0.106, "dopants": {"Ga": {"effective_coordination_number": 5.12, "oxygen_bond_angstrom": 1.94, "share_of_its_oxygens_on_Si": 0.36, "share_of_its_oxygens_on_Hf": 0.73}, "Na": {"effective_coordination_number": 3.59, "oxygen_bond_angstrom": 2.363, "share_of_its_oxygens_on_Si": 0.61, "share_of_its_oxygens_on_Hf": 0.56}}, "Si_O_Si_bridges": 42, "oxygens_on_one_Si": 12, "O_O_bonds": 0}, "structure_from_the_learned_potentials": {"cell_angstrom": [10.5, 10.5, 29.0], "elements": "Si O O O O Si O Si O O O O O O O O Si O O O O Si Si O Si Si Si Si O O O O O O O O O Si O O O Si Si O O O Si O Si Si Si Si O O Si O O O O O O O Si Si O O Si Si O Si O O Hf O O O Hf O O Hf O Hf Hf Hf O O O Hf Hf Hf O O O O O O O O O O O Hf O Hf Hf O O O Hf Hf O Hf O Hf O O O O O Hf Hf O O O O O Hf O O O O Hf Hf O Hf O O O O O O O Hf Hf Na Na Na O Ga O Na O Ga O O Na O Na", "tags": "11111001100110100000000001110111011111111100100110011011011010110000000121211111112121121212121212212222112111111121222221222111221221112222122211111111111111", "positions_angstrom": [[1.268, 8.068, 15.486], [6.584, 0.318, 12.316], [8.481, 1.481, 15.048], [0.27, 8.411, 12.203], [4.149, 0.073, 10.703], [8.188, 0.898, 7.111], [1.486, 5.811, 5.462], [3.183, 10.244, 14.448], [0.343, 5.682, 12.872], [5.612, 6.841, 7.458], [10.018, 4.666, 8.721], [7.991, 2.048, 10.838], [10.438, 7.566, 14.665], [2.063, 1.444, 8.082], [9.029, 9.15, 10.448], [3.98, 1.221, 6.133], [5.26, 0.381, 6.704], [0.76, 6.857, 7.777], [5.217, 0.581, 8.304], [10.128, 4.132, 6.215], [8.543, 2.496, 7.437], [6.962, 6.324, 8.257], [1.515, 7.2, 6.371], [6.756, 0.891, 6.299], [4.861, 9.972, 9.412], [10.369, 9.64, 11.226], [9.62, 1.919, 11.022], [8.155, 3.031, 14.55], [9.312, 0.175, 6.136], [2.08, 9.052, 14.402], [7.387, 2.97, 13.137], [1.569, 3.437, 13.46], [3.102, 7.544, 6.585], [2.728, 1.322, 14.541], [5.832, 1.115, 14.842], [2.001, 6.746, 16.076], [6.296, 9.393, 9.989], [0.156, 4.091, 13.044], [1.157, 10.149, 10.32], [10.39, 1.745, 9.599], [6.416, 5.622, 9.577], [4.95, 0.517, 12.046], [1.259, 4.335, 6.175], [4.125, 8.691, 8.719], [1.725, 5.698, 9.948], [7.865, 5.227, 7.391], [2.407, 1.551, 6.451], [8.561, 6.97, 12.884], [10.106, 7.164, 13.068], [0.943, 5.465, 8.598], [9.067, 4.085, 7.47], [7.794, 9.151, 9.397], [9.573, 3.825, 14.317], [0.387, 9.993, 8.001], [7.162, 0.656, 15.605], [9.938, 0.589, 11.943], [1.448, 0.438, 5.756], [7.196, 3.528, 15.749], [5.233, 2.157, 11.816], [7.754, 7.709, 8.69], [10.076, 3.297, 11.764], [8.077, 10.421, 8.456], [6.866, 1.924, 12.011], [2.567, 2.985, 14.661], [0.643, 8.482, 5.818], [5.111, 9.277, 6.379], [0.287, 9.986, 6.378], [4.492, 8.036, 7.263], [2.027, 2.975, 5.718], [0.948, 0.635, 9.002], [1.867, 4.512, 7.678], [4.109, 10.194, 13.142], [8.472, 9.769, 22.0], [8.813, 6.245, 19.846], [4.592, 9.762, 23.486], [4.064, 5.299, 17.55], [10.214, 1.042, 19.397], [6.156, 2.588, 19.501], [8.868, 1.038, 17.897], [5.286, 4.457, 16.083], [9.012, 4.493, 17.828], [4.802, 8.016, 19.434], [0.638, 1.008, 23.097], [2.244, 9.769, 18.164], [7.357, 1.02, 21.717], [0.815, 6.65, 19.032], [8.708, 9.76, 19.819], [5.889, 1.015, 23.11], [7.313, 6.343, 17.981], [3.23, 6.253, 22.006], [3.496, 9.736, 19.933], [1.783, 9.755, 23.524], [8.72, 7.946, 17.826], [4.592, 6.257, 23.488], [3.525, 6.206, 19.877], [1.784, 6.253, 23.524], [4.371, 2.835, 17.006], [7.037, 6.269, 23.538], [1.787, 2.754, 23.524], [1.497, 4.599, 18.098], [4.642, 4.513, 21.522], [0.64, 8.006, 23.101], [4.638, 1.01, 21.525], [0.639, 4.506, 23.1], [2.286, 2.731, 17.996], [6.033, 9.929, 19.457], [4.595, 2.765, 23.479], [6.427, 6.187, 16.092], [7.698, 2.822, 18.167], [9.962, 7.998, 19.44], [1.736, 3.096, 16.039], [4.898, 1.056, 19.535], [6.401, 4.438, 17.971], [10.323, 4.642, 19.357], [9.885, 1.02, 21.513], [3.547, 2.876, 19.756], [9.889, 8.014, 21.517], [4.642, 8.005, 21.528], [9.842, 9.769, 23.471], [5.889, 4.515, 23.112], [8.475, 6.269, 22.006], [6.186, 8.101, 17.874], [7.36, 8.017, 21.72], [7.038, 2.766, 23.532], [7.035, 9.767, 23.529], [3.639, 0.788, 17.977], [4.867, 4.599, 19.388], [6.057, 6.305, 19.597], [2.111, 1.005, 21.709], [9.843, 6.264, 23.479], [8.791, 2.786, 19.849], [8.473, 2.77, 22.001], [3.228, 9.756, 22.007], [1.147, 1.047, 17.83], [7.546, 9.684, 18.079], [0.746, 9.661, 19.497], [9.887, 4.517, 21.516], [2.116, 8.004, 21.716], [7.36, 4.522, 21.722], [2.112, 4.505, 21.711], [0.779, 2.78, 19.543], [9.845, 2.765, 23.473], [5.891, 8.013, 23.115], [3.228, 2.757, 22.002], [0.339, 4.996, 16.031], [7.815, 7.69, 14.823], [7.992, 5.793, 11.071], [3.938, 3.864, 14.647], [4.693, 1.138, 16.351], [7.621, 9.662, 15.924], [4.009, 5.549, 9.742], [3.335, 8.02, 18.018], [2.425, 6.284, 17.959], [6.541, 1.034, 17.208], [0.941, 9.071, 16.72], [4.652, 7.78, 16.129], [3.95, 9.964, 15.856], [0.01, 0.692, 15.868]]}, "structure_after_r2SCAN": {"cell_angstrom": [10.5, 10.5, 29.0], "elements": "Si O O O O Si O Si O O O O O O O O Si O O O O Si Si O Si Si Si Si O O O O O O O O O Si O O O Si Si O O O Si O Si Si Si Si O O Si O O O O O O O Si Si O O Si Si O Si O O Hf O O O Hf O O Hf O Hf Hf Hf O O O Hf Hf Hf O O O O O O O O O O O Hf O Hf Hf O O O Hf Hf O Hf O Hf O O O O O Hf Hf O O O O O Hf O O O O Hf Hf O Hf O O O O O O O Hf Hf Na Na Na O Ga O Na O Ga O O Na O Na", "tags": "11111001100110100000000001110111011111111100100110011011011010110000000121211111112121121212121212212222112111111121222221222111221221112222122211111111111111", "positions_angstrom": [[1.325, 8.496, 15.509], [6.63, 0.543, 12.316], [8.499, 1.924, 15.088], [0.254, 8.65, 12.296], [4.198, 0.125, 10.718], [8.188, 0.898, 7.111], [1.486, 5.811, 5.462], [3.196, 10.696, 14.459], [0.283, 5.976, 12.795], [5.612, 6.841, 7.458], [10.018, 4.666, 8.721], [8.041, 2.253, 10.794], [10.535, 7.827, 14.737], [2.063, 1.444, 8.082], [9.006, 9.184, 10.478], [3.98, 1.221, 6.133], [5.26, 0.381, 6.704], [0.76, 6.857, 7.777], [5.217, 0.581, 8.304], [10.128, 4.132, 6.215], [8.543, 2.496, 7.437], [6.962, 6.324, 8.257], [1.515, 7.2, 6.371], [6.756, 0.891, 6.299], [4.861, 9.972, 9.412], [10.323, 9.778, 11.234], [9.664, 2.08, 10.978], [8.158, 3.422, 14.463], [9.312, 0.175, 6.136], [2.046, 9.543, 14.423], [7.385, 3.222, 13.067], [1.633, 3.872, 13.446], [3.102, 7.544, 6.585], [2.82, 1.789, 14.478], [5.862, 1.494, 14.881], [2.173, 7.236, 16.085], [6.298, 9.397, 10.008], [0.188, 4.377, 12.946], [1.142, 10.2, 10.338], [10.417, 1.795, 9.569], [6.429, 5.652, 9.598], [4.999, 0.713, 11.998], [1.259, 4.335, 6.175], [4.125, 8.691, 8.719], [1.689, 5.659, 9.967], [7.865, 5.227, 7.391], [2.407, 1.551, 6.451], [8.528, 7.277, 13.04], [10.086, 7.43, 13.154], [0.943, 5.465, 8.598], [9.067, 4.085, 7.47], [7.788, 9.159, 9.391], [9.594, 4.155, 14.219], [0.387, 9.993, 8.001], [7.199, 1.104, 15.66], [9.9, 0.739, 11.91], [1.448, 0.438, 5.756], [7.212, 4.035, 15.622], [5.27, 2.339, 11.691], [7.754, 7.709, 8.69], [10.179, 3.429, 11.745], [8.077, 10.421, 8.456], [6.901, 2.147, 11.943], [2.646, 3.44, 14.626], [0.643, 8.482, 5.818], [5.111, 9.277, 6.379], [0.287, 9.986, 6.378], [4.492, 8.036, 7.263], [2.027, 2.975, 5.718], [0.948, 0.635, 9.002], [1.867, 4.512, 7.678], [4.167, 10.53, 13.201], [8.615, 10.306, 22.022], [8.949, 6.761, 19.89], [4.734, 10.299, 23.508], [4.134, 5.77, 17.596], [10.33, 1.55, 19.406], [6.27, 3.113, 19.531], [8.953, 1.558, 17.931], [5.352, 4.933, 16.06], [9.087, 5.013, 17.829], [4.894, 8.532, 19.453], [0.78, 1.544, 23.119], [2.339, 10.268, 18.153], [7.5, 1.557, 21.739], [0.936, 7.154, 19.068], [8.831, 10.283, 19.849], [6.032, 1.552, 23.133], [7.376, 6.861, 17.946], [3.372, 6.79, 22.028], [3.6, 10.263, 19.946], [1.925, 10.292, 23.546], [8.784, 8.453, 17.882], [4.734, 6.794, 23.51], [3.652, 6.731, 19.914], [1.927, 6.789, 23.547], [4.468, 3.325, 17.012], [7.18, 6.806, 23.56], [1.93, 3.291, 23.546], [1.553, 5.105, 18.068], [4.784, 5.049, 21.545], [0.783, 8.542, 23.124], [4.781, 1.547, 21.547], [0.782, 5.042, 23.122], [2.369, 3.245, 17.986], [6.14, 10.455, 19.512], [4.738, 3.301, 23.502], [6.431, 6.706, 16.109], [7.804, 3.343, 18.204], [10.075, 8.504, 19.453], [1.85, 3.55, 16.029], [4.999, 1.588, 19.545], [6.492, 4.934, 17.946], [10.412, 5.161, 19.357], [10.027, 1.556, 21.535], [3.657, 3.399, 19.77], [10.032, 8.551, 21.54], [4.785, 8.542, 21.55], [9.985, 10.306, 23.493], [6.031, 5.052, 23.135], [8.618, 6.805, 22.028], [6.242, 8.633, 17.887], [7.503, 8.554, 21.742], [7.18, 3.303, 23.555], [7.177, 10.303, 23.552], [3.719, 1.305, 18.012], [4.981, 5.11, 19.396], [6.173, 6.816, 19.584], [2.254, 1.542, 21.731], [9.986, 6.8, 23.501], [8.909, 3.335, 19.867], [8.616, 3.306, 22.024], [3.37, 10.293, 22.029], [1.231, 1.545, 17.824], [7.626, 10.191, 18.133], [0.857, 10.169, 19.504], [10.029, 5.054, 21.539], [2.258, 8.541, 21.738], [7.502, 5.059, 21.744], [2.254, 5.042, 21.733], [0.888, 3.291, 19.547], [9.988, 3.302, 23.495], [6.033, 8.549, 23.137], [3.37, 3.294, 22.024], [0.42, 5.458, 15.931], [7.674, 8.222, 14.756], [7.932, 6.255, 11.092], [4.017, 4.325, 14.628], [4.727, 1.614, 16.366], [7.696, 10.128, 15.993], [3.964, 5.466, 9.719], [3.415, 8.516, 18.06], [2.518, 6.777, 17.962], [6.601, 1.525, 17.246], [0.985, 9.477, 16.77], [4.664, 8.27, 16.136], [3.882, 10.455, 15.922], [-0.01, 1.068, 15.924]]}, "run_times": ["melt and quench of 2 cells with the learned potential PET-MAD, 64 runs (158 atoms): 2,685 to 6,241 s each on 4 vCPUs (AMD EPYC, Intel Xeon).", "r²SCAN relaxation, 125 runs (158 atoms): 138 to 780 s each on 16 vCPUs (AMD EPYC, Intel Xeon).", "HSE06 single point, 4 runs (158 atoms): 514 to 1,085 s each on 16 vCPUs (AMD EPYC, Intel Xeon)."]}